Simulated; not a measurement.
{"formula": "Ni3IrSe8", "space_group": "P-3m1", "property": "magnetic ground state among collinear orders", "method": {"name": "r²SCAN+rVV10", "program": "dft", "known_error": "On metals of V to Ni other than oxides and halides in our tests, it told rightly whether a magnet has a net moment or is an antiferromagnet in 82 of 96, made strong magnets' net moments 14% too large on average, and gave moments to 13 of 22 that have no magnetic order. Its competing phases and elements may have used any of our builds. Put on one zero, their energies agreed within 0.13 meV per atom in nine of ten, but about one magnetic run in fifty ended in another state."}, "notes": ["The values leave out spin–orbit coupling."], "values": {"magnetic_order": "none", "kind_of_order_is_decided_in_this_method": true, "net_moment_μB_per_formula_unit": 0.0}, "structure": {"cell": {"a": 7.179, "c": 5.001}, "sites": [["Ni", "3e", 0.5, 0, 0], ["Ir", "1a", 0, 0, 0], ["Se", "2d", "1/3", "2/3", 0.2301], ["Se", "6i", 0.1701, 0.8299, 0.7489]], "relaxed_in": "r²SCAN+rVV10", "starting_structure": "a calculated one from the Alexandria database"}, "ground_state": {"method": "r²SCAN+rVV10", "program": "dft", "energy_above_hull_meV_per_atom": 16}, "notes_on_the_results": {"notes": ["No lower state came from starting with parallel or opposed spins."]}}